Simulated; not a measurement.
{"formula": "W2B", "space_group": "I4/mcm", "property": "barrier to an atom's migration", "of": {"atom": "W", "mechanism": "vacancy", "path": "the easiest that leads in all three directions"}, "method": {"name": "r²SCAN in a supercell, on paths from nudged elastic bands in the learned potential PET-MAD", "program": "The DFT code, with UPET 0.3.1 and ASE 3.30 for the paths"}, "notes": ["The barrier is the least energy, above the lowest form of one isolated vacancy, at which the hops that were found join into one network in three directions. The energy to make the vacancy, its binding to other defects, and zero-point motion are left out.", "The supercell has 48 atoms and repeats every 9.2 Å, with the crystal's lattice held. The vacancy is neutral, since the crystal is a metal.", "The potential's own values come from structures that the learned potential PET-MAD relaxed and DFT didn't. The potential was trained on r²SCAN.", "Fixed settings of the search for hops, unless a run says otherwise: BFGS relaxes the defect's forms to 0.015 eV/Å or for 150 steps, whichever comes first. A band starts with 5 to 9 images between its ends, and has springs of 1 eV/Å² and the improved tangent. FIRE moves it to 0.3 eV/Å or for 25 steps, and then, with its top image climbing and looser limits for the others, to 0.04 eV/Å or for 80 steps. A band that passes a resting place is split there. A top image that hasn't settled is then moved on its own, by BFGS. A hop is given up if its ends relax to other places, if over 0.12 eV/Å is left on its top image, or if an atom jumps over 2.2 Å between images. In a larger cell BFGS relaxes each form and saddle to 0.01 eV/Å or for 110 steps, with a saddle kept from moving along its band. Any band still running 120 minutes into the search is stopped, and so is any relaxation at 180 minutes.", "Fixed settings of DFT's correction of a hop: it takes up to 10 quasi-Newton steps, which start from the potential's force constants and move no atom over 0.2 Å. They end once the next is predicted to change the energy by under 0.02 eV, or 0.06 after the last that is allowed, and that change is added. A saddle whose first forces reach 0.15 eV/Å (rms) is also tested by a step off it, if any step is left.", "The values leave out spin–orbit coupling."], "caution": "Some of these results are doubtful; see the notes after them.", "values": {"barrier_in_all_three_directions_eV": 3.26, "hops_calculated_in_DFT": [{"between": "two W sites", "length_Å": 2.69, "saddle_above_the_lowest_form_eV": 2.94}, {"between": "two W sites", "length_Å": 2.92, "direction": "in the ab plane", "saddle_above_the_lowest_form_eV": 3.26}], "neighbours_of_the_moving_atom": {"at_the_limiting_saddle": "2 B at 2.15 Å and 4 W at 2.62 to 2.89 Å", "nearest_other_atom_there": "B at 2.93 Å", "nearest_B_there_had_they_not_moved": "1.78 Å", "nearest_B_when_it_is_on_its_lattice_site": "4 at 2.38 Å"}, "by_the_learned_potential_alone": {"barrier_in_all_three_directions_without_size_correction_eV": null, "energies_along_the_limiting_hop_without_size_correction_eV": [0.0, 0.19, 0.88, 3.07, 1.23, 0.19, 0.0], "limiting_hop_bows_by_Å": 0.2}}, "structure": {"cell": {"a": 5.561, "c": 4.758}, "sites": [["W", "8h", 0.1699, 0.6699, 0], ["B", "4a", 0, 0, 0.25]], "relaxed_in": "r²SCAN", "starting_structure": "a measured one from the Crystallography Open Database"}, "ground_state": {"method": "r²SCAN", "program": "dft", "energy_above_hull_meV_per_atom": 0, "magnetic_order": "none"}, "notes_on_the_results": {"notes": ["In PET-MAD the perfect supercell is slightly unstable: relaxed from small random shifts, its atoms end up to 0.18 Å from their sites, and its energy falls by 3.2 meV per atom, or 0.16 eV in all. The hops are those of the distorted supercell, with one of each kind standing for the rest.", "The barrier isn't corrected for the strain between the defect and its periodic copies, which is often worth 0.1 eV. The potential's correction, from a cell of 288 atoms (15.7 Å), wasn't applied, since its energies, on structures that it relaxed and DFT didn't, shift there against each other by up to 0.80 eV, which is more than strain would explain, so the cell's size may matter more than usual.", "On the potential's vacancy and saddle, r²SCAN found forces of 0.28 eV/Å (rms). Relaxing them in r²SCAN moved atoms by up to 0.04 Å. That took 1 step for the vacancy and 1 step for the saddle.", "The easiest path, which crosses the crystal in the (1 −1 0) plane, takes 2.86 eV with a size correction, by a calculation that rests partly on structures which only the potential relaxed.", "The potential's own barrier has no value, since the top of a hop that may decide the barrier changes from 3.07 to 3.79 eV between supercells of 48 and 288 atoms. Taken as they stand, its energies give 3.07 eV in this supercell. The potential's own barrier is rough, as any over 3 eV is, since a potential learns few cells that are so squeezed.", "In the supercell the potential has 2.56 eV for the saddle that limits its own easiest path, and on the same structures, with no atom moved, a second potential, PET-OMat, has 2.56 eV.", "The search follows a limited number of forms and hops, and can miss a lower path. Of 5 candidate hops, 3 were followed to a saddle."]}, "run_times": {"this_property": ["The learned potential PET-MAD, relaxations and nudged elastic bands for a vacancy's hops (47 atoms, at least 3 paths, minima and saddles relaxed again with 287 atoms): 3.4 min on 16 vCPUs (AMD EPYC).", "The learned potential PET-MAD, finite-difference Hessian to precondition DFT's steps, 3 runs (47 atoms): 19 to 21 s each on 4 vCPUs (AMD EPYC), summing to 60 s.", "r²SCAN single point, 8 runs (47 atoms, 96 k-points): 49 s to 3.0 min each on 16 vCPUs, summing to 11 min.", "Together these used 4.0 vCPU-hours."]}}